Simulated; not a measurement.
{"formula": "MnAuGa", "space_group": "P-6m2", "property": "magnetocrystalline anisotropy and orbital moments", "method": {"name": "r²SCAN with spin–orbit coupling, in the projected form, by second variation, summed by tetrahedra", "program": "dft", "known_error": "On 20 ferromagnetic metals in our tests, given their measured structures and orders, it had the measured easy direction for 16 and the anisotropy constant within a factor of two for 10, but another order can reverse its sign. r²SCAN has no unique form for spins that can tilt. On 60 random magnets with small cells, in the DFT code but with smearing, older PAW data and coarser k-meshes, the spin–orbit part in its multicollinear form, which we trust less, differed from the projected form's by a median of 21%, and had the other sign for 6. In the projected form, second variation came within 10% of self-consistent runs for 56 of the 58 of those that had both."}, "notes": ["In the calculated order, spins are opposed in half of the Mn–Mn pairs at 2.99 Å. The real crystal's pattern can be another.", "With so heavy an element, second variation can be a third off a self-consistent result.", "The anisotropy is for 0 K, and includes the dipolar energy. We haven't tested the orbital moments against measurements.", "The remaining notes are on the crystal's structure and ground state.", "r²SCAN can give a metal moments that are too large, or that the real one lacks, and can choose the wrong order.", "r²SCAN's large moments on Mn made several metals' volumes over 5% too large in our tests."], "structure": {"cell": {"a": 4.372, "c": 2.993}, "sites": [["Mn", "1a", 0, 0, 0], ["Au", "1d", "1/3", "2/3", 0.5], ["Ga", "1f", "2/3", "1/3", 0.5]], "relaxed_in": "r²SCAN", "starting_structure": "a calculated one from the Alexandria database"}, "values": {"anisotropy_constant_MJ_per_m3": -0.7, "anisotropy_energy_meV_per_magnetic_atom": -0.22, "easy_plane_at_right_angles_to": "c", "direction_is_clear_of_the_k_point_error": true, "orbital_moments_μB": {"spins along c": {"Mn": 0.013, "Au": 0.021, "Ga": -0.007}, "spins along a": {"Mn": -0.001, "Au": 0.02, "Ga": -0.004}}}, "ground_state": {"method": "r²SCAN", "program": "dft", "energy_above_hull_meV_per_atom": 41, "magnetic_order": "antiferromagnetic"}, "notes_on_the_results": {"notes": ["Spin–orbit coupling is added to the collinear state by second variation. In r²SCAN the spin moments within atomic spheres are Mn ±4.19; Au ±0.05 and 0.00; Ga ±0.06 and 0.00 μB.", "The spins lie in the plane at right angles to c. Along c they cost 0.217 meV per magnetic atom more, so K = −0.70 MJ/m³, to within about 0.10 from the k-points and how they are summed.", "In meV per magnetic atom, the energy along a less that along c is made of −0.088 from spin–orbit coupling in second variation with smearing, −0.041 from removing the smearing and −0.087 from the dipolar fields between the atoms (without a sample's shape). Half the change in each element's spin–orbit energy is Mn +0.125, Au −0.162, Ga +0.009. That splits what two elements cause together equally between them, and would add up to the first part if second order were exact. Here the shares add up to −0.028, which is far from it, so they are at best a rough guide to which element causes the anisotropy.", "Orbital moments are means over a site's atoms, projected on orthogonalised (Löwdin) atomic orbitals, in second variation, and positive where parallel to the atom's spin.", "The dipolar part is summed over the spin density of the run without spin–orbit coupling. It leaves out each atom's field on itself, taking an atom to be all the points that lie nearest to it. With touching spheres as the atoms, it would be −0.088 meV per magnetic atom, in place of −0.087.", "In its projected form, r²SCAN sees the spin density only along the direction that is being tested, so a tilt of the spins away from that direction has no exchange field.", "By the DFT code's own check, second variation's spin–orbit part may be off even in sign, through terms of higher order in the coupling or too coarse a k-mesh.", "The finest k-mesh has 8,748 points. The directions' energies are summed on it by tetrahedra, which have no smearing but converge more slowly with the k-mesh. The density, the spin and orbital moments and the elements' shares have a Gaussian smearing of 0.1 eV. The PAW data and the cutoff, of 528 eV, are the defaults of the DFT code."]}, "run_times": {"this_property": ["r²SCAN single point (12 atoms, 324 k-points, spin-polarised): 71 s on 4 vCPUs (Intel Xeon).", "NumPy and SciPy, dipolar sum over the spin density: 10 s on 4 vCPUs (Intel Xeon).", "r²SCAN single point with force-theorem magnetic anisotropy, continued from the converged state, 2 runs (12 atoms, 324 k-points, spin-polarised): 9.9 min (2,592-point k-mesh for the non-self-consistent bands) and 23 min (8,748-point k-mesh for the non-self-consistent bands) on 4 vCPUs (Intel Xeon).", "Together these used 2.3 vCPU-hours."]}}